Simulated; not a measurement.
{"formula": "AgIr(SO4)2", "space_group": "C2/m", "property": "point defect", "of": {"defect": "Cl on O's site", "site": ["O", "8j", 0.0209, 0.2643, 0.2932]}, "method": {"name": "HSE06 supercell at one k-point, with the atoms held where r²SCAN left them after a search in PBEsol, and corrected for its size", "program": "VASP 6.6.1, with our DFT code for the band gap and the permittivities, and pydefect 0.10.1 for the correction"}, "notes": ["Charges from +1 to −1 were calculated, in a supercell of 96 atoms whose images lie 10.5 Å apart. There, at one mean-value k-point, away from Γ, VASP relaxed twelve defect structures with PBEsol, and then, with r²SCAN, the best at each charge that the defect held. A relaxation stops, often at its first step in the second functional, once it is predicted to gain under 4 meV more in the first or 8 meV in the second, and that gain is counted. One that runs out of steps may have up to 50 meV left. The size correction (after Kumagai and Oba) uses a static permittivity of 5.0 to 9.9 by axis. Of three sites it is on the one that is lowest at a charge of +1, by 0.06 and 0.86 eV in PBEsol. Its other charges were started only there, and on another site its levels may differ.", "VASP then ran HSE06 on three of the defect's structures and on the perfect cell, with the atoms held. Those are the states that were stable in r²SCAN or might become so, and the hybrid hasn't tested any other charge. The valence-band top is the perfect cell's highest level, moved by r²SCAN's step from its k-point to the true top, and the gap of 3.6 eV is HSE06's by our DFT code. These values leave out spin–orbit coupling, which hardly changes the ground state's gap.", "Only the nearest neighbours are listed, so longer bonds may be left out.", "In such a compound of Ir, HSE06's gap may be too wide as well as too narrow, and the levels' depths err with it.", "The remaining notes are on the crystal's structure and ground state.", "r²SCAN puts Cu's and Ag's filled d levels too high, so such a compound's gap is typically 0.8 to 1.5 eV too narrow, and can close."], "caution": "Some of these results are doubtful; see the notes after them.", "values": {"host_band_gap_eV": 3.62, "stable_charges": [0, -1], "further_charges_may_be_stable": true, "transition_levels": [{"charges": "0/-1", "above_valence_band_eV": null, "below_conduction_band_eV": null}]}, "structure": {"cell": {"a": 7.971, "b": 5.164, "c": 7.334, "beta": 93.21}, "sites": [["Ag", "2a", 0, 0, 0], ["Ir", "2c", 0, 0, 0.5], ["S", "4i", 0.3666, 0, 0.7143], ["O", "4i", 0.2544, 0, 0.5464], ["O", "4i", 0.2884, 0, 0.8865], ["O", "8j", 0.0209, 0.2643, 0.2932]], "relaxed_in": "r²SCAN", "starting_structure": "a calculated one, made by putting other elements into a structure from the Materials Project or the Crystallography Open Database and relaxing it with the learned potential PET-OMat"}, "ground_state": {"method": "r²SCAN", "program": "our DFT code", "energy_above_hull_meV_per_atom": 0, "magnetic_order": "none"}, "notes_on_the_results": {"notes": ["A carrier that is widely spread in r²SCAN isn't shown to be localised in the hybrid. In so small a cell its exchange with itself and the size correction then make its level too deep, so that isn't settled. In our tests such acceptors came out 0.15 to 0.35 eV deeper than measured.", "As the Fermi level rises through the gap, the defect's charge goes from 0 to −1. (0/−1) isn't settled, and came out 1.20 eV above the valence-band top and 2.42 eV below the conduction-band bottom. No positive state was found to be stable in the gap (though the crossing (+1/0) lies only 0.05 eV inside the valence band).", "Counting from the valence-band top, the study from r²SCAN's energies, in the same gap, has (0/−1) not settled.", "At a charge of 0, with one unpaired electron and 77% of the atoms' spin on three O, one Cl, one Ir and one S, it has 1 Ir at 2.25 Å and 1 Ag at 2.43 Å, where O had 1 S at 1.51 Å, 1 Ir at 2.05 Å and 1 Ag at 2.54 Å (of which 1 S is now 3.05 Å away), and lies 0.4 Å off the site, and one S atom has moved 1.4 Å away from the defect's site. At a charge of −1, it has 1 Ir at 2.26 Å and 1 Ag at 2.41 Å, where O had 1 S at 1.51 Å, 1 Ir at 2.05 Å and 1 Ag at 2.54 Å (of which 1 S is now 3.14 Å away), and lies 0.4 Å off the site, and one S atom has moved 1.4 Å away from the defect's site.", "At a charge of 0, HSE06 leaves a force of 1.7 eV/Å, net of any in the perfect cell, on an atom, so that state might gain up to some tenths of an eV by relaxing. At a charge of 0 the structure wasn't relaxed in the hybrid, and may spread the hole too far in so polar a crystal, so its level may be deeper.", "The study in r²SCAN has this doubt. By a count of its electrons it could be a donor, but no run at a positive charge gave a state that is counted. r²SCAN's valence band lies above HSE06's, and may cover a donor level. So any level near that band may be wrong, and a positive charge may be stable."], "on_the_method": {"known_error": "Twenty donors' levels were 0.13 eV from measured ones on average, but the eight deeper than 0.1 eV were 0.3 off and the worst 1.2."}}, "run_times": {"this_property": ["Our DFT code, r²SCAN single point (12 atoms, 64 k-points): 7 s on 4 vCPUs (Intel Xeon 6975P-C).", "Our DFT code, HSE06 single point with band energies (12 atoms, 64 k-points, bands at 3 k-points): 55 s on 16 vCPUs (Intel Xeon).", "Our DFT code, r²SCAN single point with band energies (12 atoms, 147 k-points, bands at 4 k-points): 7 s on 4 vCPUs (AMD EPYC 9R45).", "Our DFT code, r²SCAN DFPT Γ-point phonons, permittivity and Born charges with their ground state (12 atoms, 96 k-points, further k-points of its own for the field's response): 40 s on 16 vCPUs (AMD EPYC).", "pydefect, finite-size charge corrections, 22 runs: 2 to 4 s each on 4 vCPUs, summing to 63 s.", "Its runs, timed or not, include those on the perfect crystal, and the semilocal search for the defect's structures."]}}